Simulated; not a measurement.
{"formula": "Li3Cu4CoO8", "space_group": "C2/m", "property": "band gap", "method": {"name": "HSE06, without phonons or spin–orbit coupling", "program": "dft", "known_error": "In our tests HSE06 left no gap in two magnets that are measured to have one of about 1 eV or more."}, "notes": ["The calculation keeps the crystal's symmetry, so it could miss a gap that needs orbitals or charges to order, or atoms to pair.", "The remaining notes are on the crystal's structure and ground state.", "r²SCAN binds monovalent Cu in oxides too weakly against divalent Cu and the metal, by about 0.1 eV for each Cu atom in our test against measurement. So it makes Cu₂O unstable against CuO and Cu, though the real one is stable.", "r²SCAN+U can choose the wrong magnetic order, or give one to a crystal that really has none."], "caution": "The crystal's structure or ground state is in some doubt; see the notes after the results.", "values": {"band_gap_eV": 0.0, "sizes_of_the_largest_moments_within_atomic_spheres_μB": {"Cu": 0.98, "O": 0.14}}, "structure": {"cell": {"a": 10.669, "b": 5.57, "c": 5.508, "beta": 119.2}, "sites": [["Li", "2a", 0, 0, 0], ["Li", "4f", 0.25, 0.25, 0.5], ["Cu", "2b", 0, 0.5, 0], ["Cu", "2c", 0, 0, 0.5], ["Cu", "4e", 0.25, 0.25, 0], ["Co", "2d", 0, 0.5, 0.5], ["O", "4i", 0.2062, 0, 0.7394], ["O", "4i", 0.2938, 0, 0.2615], ["O", "8j", 0.0264, 0.2673, 0.2705]], "relaxed_in": "r²SCAN+U (U = 2.3 eV on Co)", "starting_structure": "a calculated one from the Materials Project"}, "ground_state": {"method": "r²SCAN+U", "program": "dft", "energy_above_hull_meV_per_atom": 50, "band_gap_eV": 0.0, "magnetic_order": "ferromagnetic"}, "notes_on_the_results": {"notes": ["It isn't counted as a half-metal in HSE06: the minority spin has a gap of 0.07 eV, but the Fermi level lies at or beyond its lower edge.", "The remaining notes are on the crystal's structure and ground state.", "The crystal comes out as a metal with its U, which suits insulators: a U favours moments, and an order of charges or orbitals that would open a gap can be missed."]}, "run_times": {"this_property": ["HSE06 single point with band energies, 2 runs (16 atoms, 5×5×5 k-mesh, bands at 9 k-points, spin-polarised): 2.7 to 2.8 min each on 16 vCPUs (Intel Xeon).", "PBEsol+U single point, 2 runs (16 atoms, 16 k-points, spin-polarised): 15 to 16 s each on 4 vCPUs (Intel Xeon).", "PBEsol+U search for the lowest filling of the orbitals (16 atoms, 16 k-points, spin-polarised, light settings): 98 s on 4 vCPUs (Intel Xeon).", "Together these used 97 vCPU-minutes."]}}